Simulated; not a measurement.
{"material": "amorphous In₆₆Mg₁₉Sn₁₅ oxide", "family": "amorphous oxide semiconductors", "design": {"base": "In", "second": "Sn", "second_percent": 15, "third": "Mg", "third_percent": 19, "fourth": null, "fourth_percent": 0}, "nominal_atomic_percent": {"In": 26.61, "Mg": 7.66, "O": 59.68, "Sn": 6.05}, "method": "The learned potential PET-MAD-S 1.6 cooled 6 melts of about 99 atoms (starting temperature 3100 to 3200 K) at 67 to 200 K/ps, with its pressure corrected to DFT's, to 45% of their starting temperature, and then to 300 K in a few ps. r²SCAN+rVV10 then relaxed each glass's atoms and volume at 0 K. Springs kept the hot anions from pairing. So fast a quench leaves more disorder than a real glass has, and the composition may really crystallise or unmix. VASP then calculated the cells in r²SCAN+rVV10 at one k-point, without spin. A cell counts as relaxed if no force is over 0.15 eV/Å. A learned potential proposes how the ions follow a strain or a field, and directions in which it slides are pinned. That can leave one cell's modulus a fifth too high. The moduli are Voigt's averages, an upper bound. Neighbours are counted within 1.32 times the cation's usual distance to its three nearest anions, and their means are over the cations. The mean bond length averages each kind of bond's median. The formation energy is from the elements' crystals and molecules, whose runs had their own cutoff and k-meshes, with no correction. The electrons' responses are plain r²SCAN's. ε∞ is from our DFT code, by perturbation theory on a 3×3×3 mesh, with the cells as VASP had relaxed them. The ions' part of κ is VASP's, with Born charges from a finite field at one k-point. The spectrum is VASP's, of independent electrons on a 3×3×3 mesh, with the empty bands raised by HSE06's shift. Tauc's line is fitted where α is 30,000 to 200,000 per cm, and no gap is given where it ends well below the cells' lowest transitions. The index is at 633 nm, from our DFT code's ε∞, with that spectrum's dispersion.", "check_against_measurements": {"summary": "Against measurements on dense films and bulk glasses of oxides and oxynitrides, this method's mean error, and its root-mean-square error in a change, were: density 1% low and 5% (45 cases); Young's modulus 18% low and 21% (29 cases); index 1% high and 3% (34 cases); dielectric constant κ 3% low and 37% (76 cases); Tauc gap 13% low and 23% (31 cases, and 1 with no value). Over amorphous materials of all sorts, they were 1% high and 2% for 50 bond lengths, and 1% high and 13% for 53 coordination numbers. No formation energy or thermal conductivity was compared. Those cases had ε∞ from VASP's finite field at one k-point, so the index and κ with our DFT code's ε∞ haven't been compared with measurements.", "properties": {"density": {"bar": "met", "least_change_taken_as_resolved": "12%"}, "Young's modulus": {"bar": "missed, with an error in a change of 21% (23% among films), against a bar of 11% and 64% for predicting no change", "least_change_taken_as_resolved": "26%"}, "refractive index": {"bar": "missed, with an error in a change of 4.1% among films, against a bar of 3.5% and 19% for predicting no change", "least_change_taken_as_resolved": "7%"}, "dielectric constant κ": {"bar": "missed, with an error in a change of 37% (45% among films), against a bar of 15% and 90% for predicting no change", "least_change_taken_as_resolved": "57%"}, "mean bond length": {"bar": "missed, with an error in a change of 2.7% among films, against a bar of 2% and 22% for predicting no change", "least_change_taken_as_resolved": "4%"}, "mean coordination number": {"bar": "missed, with an error in a change of 13% (15% among films), against a bar of 10% and 69% for predicting no change", "least_change_taken_as_resolved": "17%"}}}, "density_g_per_cm3": {"mean": 6.304, "standard_error": 0.044, "cells": 6}, "youngs_modulus_gpa": {"mean": 119.871, "standard_error": 2.98, "cells": 6}, "refractive_index": {"mean": 2.107, "standard_error": 0.008, "cells": 4}, "static_dielectric_constant": {"mean": 14.691, "standard_error": 0.513, "cells": 4}, "mean_coordination": {"mean": 5.504, "standard_error": 0.048, "cells": 6}, "mean_bond_length_angstrom": {"mean": 2.125, "standard_error": 0.003, "cells": 6}, "formation_energy_ev_per_atom": {"mean": -1.956, "standard_error": 0.005, "cells": 6}, "reuss_lower_bound_on_youngs_modulus_gpa": 111.277, "neighbours": {"In": {"O": {"number": 5.576, "median_distance_angstrom": 2.158}}, "Mg": {"O": {"number": 5.0, "median_distance_angstrom": 2.052}}, "O": {"In": {"number": 2.482, "median_distance_angstrom": 2.158}, "Mg": {"number": 0.648, "median_distance_angstrom": 2.052}, "Sn": {"number": 0.592, "median_distance_angstrom": 2.064}}, "Sn": {"O": {"number": 5.833, "median_distance_angstrom": 2.064}}}, "notes_on_the_results": {"remarks": ["2 of the 6 melts showed Bragg peaks at first, and ended amorphous only when cooled again, faster.", "HSE06's highest filled and lowest empty levels at Γ, which may be a defect's, lie 2.22, 2.23, 2.47, 2.48 eV apart in the cells. It puts the six levels on each side of the gap 1.08 eV further apart, on average, than r²SCAN does.", "No Tauc gap is given, since the fitted line ends below the cells' lowest transitions.", "The cells' own indices are 2.087, 2.119, 2.121, 2.100, and those cells' mean density is 6.274 g/cm³."]}, "run_times": ["r²SCAN response to a field in our DFT code, 4 runs (97 to 99 atoms): 27 to 32 s each on one H100."]}